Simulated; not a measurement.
{"formula": "Ca2ScNpN4", "space_group": "P2/m", "property": "Mössbauer parameters", "of": {"nucleus": "237Np"}, "method": {"name": "r²SCAN", "program": "dft", "known_error": "In our tests its isomer shifts missed 6 measured ones by 6 mm/s on average, of a range of 92."}, "notes": ["The parameters are for atoms at rest. They are calculated with harder PAW data than usual. Velocities are for the γ ray of 59.54 keV. The coupling is eQVzz, for the ground level's tabulated quadrupole moment Q of +3886 mb (Stone, IAEA, INDC(NDS)-0833, 2021).", "The isomer shift is against NpAl₂, from the density at the nucleus by a straight line that is fitted to the measured shifts of 6 sites. So few sites, of which only one is in a metal, make the known error itself unsure. The one of Np(VI) was missed by 16 mm/s when it was left out of the fit. We haven't compared this nucleus's calculated couplings with measured ones.", "Spin–orbit coupling is left out, which can move the gradients at and beside Np. In our tests it moved some heavy elements' by next to nothing, and Bi's in Bi₂Se₃ by over half.", "The gradients are those of the magnetic state, whose order, uneven filling of the orbitals or slight distortion can give a site a gradient or an asymmetry that the structure's symmetry forbids.", "The remaining notes are on the crystal's structure and ground state.", "A partly filled 5f shell has several states in r²SCAN, and a calculation can end in one that is up to 0.1 eV per atom above the lowest, with another gap and another ranking of the magnetic orders.", "The ground state's moments on neptunium are the spins alone, without the orbital moments that spin–orbit coupling brings. The real moments on neptunium, and their order, may be quite different, or they may vanish.", "r²SCAN puts the filled 5f levels of neptunium too high and the empty ones too low, so the real gap may be much wider than r²SCAN's.", "With spin–orbit coupling a gap in r²SCAN is usually too narrow, so it needn't be nearer the real one than the gap without.", "r²SCAN can choose the wrong magnetic order, or give one to a crystal that really has none."], "caution": "The crystal's structure or ground state is in some doubt; see the notes after the results.", "values": {"sites": {"Np": {"isomer_shift_mm_per_s": -33, "quadrupole_coupling_mm_per_s": null}}}, "structure": {"cell": {"a": 5.737, "b": 3.445, "c": 5.887, "beta": 107.47}, "sites": [["Ca", "1a", 0, 0, 0], ["Ca", "1e", 0.5, 0.5, 0], ["Sc", "1f", 0, 0.5, 0.5], ["Np", "1g", 0.5, 0, 0.5], ["N", "2m", 0.2531, 0, 0.7093], ["N", "2n", 0.2547, 0.5, 0.2795]], "relaxed_in": "r²SCAN", "starting_structure": "a calculated one from the Alexandria database"}, "ground_state": {"method": "r²SCAN", "program": "dft", "energy_above_hull_meV_per_atom": 22, "magnetic_order": "ferromagnetic", "kind_of_order_is_decided_in_this_method": false}, "notes_on_the_results": {"notes": ["At Np the calculation gives a quadrupole coupling eQVzz of +83.68 mm/s, from Vzz = +42.8 along c and η = 0.11, with Vzz in 10²¹ V/m².", "No quadrupole coupling is given as a value, since the f shell may be partly filled, and this calculation can't be relied on for which of its orbitals are filled.", "No hyperfine field is given, since at Np it usually comes mostly from the 5f electrons' orbital moment, which needs spin–orbit coupling.", "The remaining notes are on the crystal's structure and ground state.", "The magnetic order is undecided, since the lowest states are too close to rank with confidence.", "The gap depends on the order: in r²SCAN and on the same k-points, another state, with opposed spins and no net moment, has a gap that is 0.11 eV wider."]}, "run_times": {"this_property": ["r²SCAN single point with electric field gradients (8 atoms, 392 k-points, spin-polarised, 800 eV cutoff): 18 s on 16 vCPUs (AMD EPYC)."]}}